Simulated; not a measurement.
{"formula": "HgIn2Se4", "space_group": "I-4", "property": "Seebeck coefficient against doping and temperature", "of": {"carriers": "holes"}, "method": {"name": "Boltzmann equation at a constant relaxation time, on HSE06's bands with spin–orbit coupling, as our own script fitted them to its levels and r²SCAN's", "program": "The DFT code and BoltzTraP2 26.3.1", "known_error": "In our tests on 16 doped crystals with gaps under 1 eV in r²SCAN, it missed 66 measured coefficients by 20 μV/K in the median, and nine in ten by under 70."}, "notes": ["BoltzTraP2 interpolated the bands from 139 k-points that symmetry leaves distinct, and misses further points near the edges by about 1 meV.", "Each mass is that of one parabolic band with as many holes and the same conductivity or Seebeck coefficient.", "The values without an axis are for grains of all orientations side by side.", "While one sign of carrier conducts, the coefficient depends on how the relaxation time changes with energy, and not on its length. The second set of values has scattering in proportion to the density of states, which in doped crystals missed measurements by more, nearly always falling short, and sometimes had the wrong sign.", "Doping only moves the Fermi level in the static crystal's bands, which is crude at 10²¹ per cm³. Phonon drag and polarons are left out, and whether the crystal can be so doped or so heated isn't calculated.", "The remaining notes are on the crystal's structure and ground state.", "Without spin–orbit coupling, a narrow gap in r²SCAN+rVV10 of a compound of Sb, Te, Hg or Tl can be too wide as well as too narrow.", "With spin–orbit coupling a gap in r²SCAN+rVV10 is usually too narrow, so it needn't be nearer the real one than the gap without."], "caution": "Some of these results are doubtful; see the notes after them.", "values": {"net_doping_per_cm3": [1e+18, 1e+19, 1e+20, 1e+21], "seebeck_coefficient_microvolt_per_K": {"300 K": [423, 246, 131, 52], "600 K": [592, 398, 226, 98], "900 K": [677, 480, 292, 134]}, "seebeck_coefficient_with_scattering_by_density_of_states_microvolt_per_K": {"300 K": [301, 123, 43, 20], "600 K": [448, 256, 108, 40], "900 K": [535, 345, 170, 60]}, "seebeck_coefficient_by_axis_microvolt_per_K": {"a": {"300 K": [413, 237, 127, 51], "600 K": [585, 391, 221, 94], "900 K": [670, 473, 286, 128]}, "c": {"300 K": [456, 273, 140, 54], "600 K": [610, 415, 236, 105], "900 K": [692, 494, 304, 146]}}, "conductivity_over_relaxation_time_1e18_per_ohm_m_s": {"300 K": [0.047, 0.43, 3.3, 28], "600 K": [0.034, 0.34, 3.1, 27], "900 K": [0.03, 0.3, 2.9, 26]}, "conductivity_over_relaxation_time_by_axis_1e18_per_ohm_m_s": {"a": {"300 K": [0.054, 0.48, 3.5, 29], "600 K": [0.037, 0.36, 3.3, 28], "900 K": [0.031, 0.31, 3.0, 26]}, "c": {"300 K": [0.033, 0.32, 2.9, 27], "600 K": [0.029, 0.29, 2.9, 27], "900 K": [0.028, 0.28, 2.7, 26]}}, "undoped_seebeck_coefficient_microvolt_per_K": {"900 K": -539}, "undoped_seebeck_coefficient_with_scattering_by_density_of_states_microvolt_per_K": {"900 K": -754}, "undoped_seebeck_coefficient_by_axis_microvolt_per_K": {"a": {"900 K": -550}, "c": {"900 K": -509}}, "undoped_conductivity_over_relaxation_time_1e18_per_ohm_m_s": {"900 K": 0.0011}, "undoped_conductivity_over_relaxation_time_by_axis_1e18_per_ohm_m_s": {"a": {"900 K": 0.0012}, "c": {"900 K": 0.00091}}, "undoped_carriers_of_each_sign_per_cm3": {"900 K": 5400000000000000.0}, "fermi_level_below_the_valence_band_top_eV": {"300 K": [-0.05, 0.01, 0.1, 0.29], "600 K": [-0.2, -0.07, 0.06, 0.28], "900 K": [-0.37, -0.19, 0.0, 0.25]}, "conductivity_mass_in_electron_masses": {"300 K": [0.6, 0.66, 0.85, 1.0], "600 K": [0.82, 0.83, 0.89, 1.0], "900 K": [0.94, 0.94, 0.97, 1.1]}, "seebeck_mass_in_electron_masses": {"300 K": [0.58, 0.66, 1.1, 1.8], "600 K": [1.1, 1.1, 1.3, 1.8], "900 K": [1.4, 1.4, 1.5, 1.7]}, "highest_power_factor_over_relaxation_time_1e10_W_per_m_K2_s": {"300 K": 7.7, "600 K": 26, "900 K": 46}, "doping_at_that_power_factor_per_cm3": {"300 K": 8e+20, "600 K": 1e+21, "900 K": 1e+21}, "seebeck_coefficient_at_that_power_factor_microvolt_per_K": {"300 K": 57, "600 K": 100, "900 K": 134}, "with_a_coefficient_of_at_least_100_microvolt_per_K": {"highest_power_factor_over_relaxation_time_1e10_W_per_m_K2_s": {"300 K": 6.8}, "doping_at_that_power_factor_per_cm3": {"300 K": 2e+20}, "seebeck_coefficient_at_that_power_factor_microvolt_per_K": {"300 K": 101}}, "gap_of_these_bands_eV": 1.33}, "structure": {"cell": {"a": 5.877, "c": 11.575}, "sites": [["Hg", "2a", 0, 0, 0], ["In", "2b", 0, 0, 0.5], ["In", "2c", 0, 0.5, 0.25], ["Se", "8g", 0.2217, 0.2674, 0.639]], "relaxed_in": "r²SCAN+rVV10", "starting_structure": "a measured one from the Crystallography Open Database"}, "ground_state": {"method": "r²SCAN+rVV10", "program": "dft", "energy_above_hull_meV_per_atom": 0, "magnetic_order": "none"}, "notes_on_the_results": {"notes": ["The bands are r²SCAN's, corrected by a fit to HSE06's own levels at 43 k-points. Near the edges the fit misses a point that is left out of it by about 2 meV, on average.", "The bands have a gap of 1.33 eV, against a gap of 0.92 eV in r²SCAN with spin–orbit coupling.", "Within 0.3 eV of their top, the valence bands have maxima at Γ (one valley) and at Γ (one valley, 0.11 eV lower).", "The undoped values hang on the gap, and the coefficient above all on the assumption that electrons and holes have the same relaxation time. At 900 K they hold only for a perfect crystal, since a real one's defects can outnumber so few carriers. At 300 and 600 K the gap is too wide for the sums to give them.", "The highest power factor is sought among the dopings of 10¹⁷ to 10²¹ per cm³ that give the coefficient the carriers' own sign, and leave the Fermi level within 0.5 eV of the gap. At 900 K it is still rising at one of those limits. At 300 K its coefficient is under 100 μV/K in size, so the carriers' own conduction of heat would leave a poor thermoelectric."]}, "run_times": {"this_property": ["r²SCAN single point, 2 runs (7 atoms): 7 s (4×4×4 k-mesh) and 12 s (200 k-points) on 4 vCPUs (Intel Xeon).", "r²SCAN single point with band energies, 2 runs (7 atoms, 4×4×4 k-mesh): 7 s (bands at 3 k-points) and 15 s (bands at 62 k-points) on 4 vCPUs (Intel Xeon).", "r²SCAN+SOC single point with band energies, 5 runs (7 atoms, 4×4×4 k-mesh): from 7 s (bands at 21 k-points) to 23 s (bands at 73 k-points) on 16 vCPUs (AMD EPYC), summing to 71 s.", "r²SCAN+SOC single point with band energies (7 atoms, 4×4×4 k-mesh, bands at 5 k-points): 24 s on 4 vCPUs (AMD EPYC).", "Gaussian-process model of a hybrid's correction to the bands, 3 runs: 2 s each on 4 vCPUs (AMD EPYC), summing to 6 s.", "HSE06+SOC single point with band energies, 2 runs (7 atoms, 16 k-points, light settings): 1.7 min (bands at 17 k-points) and 2.2 min (bands at 21 k-points) on 16 vCPUs (AMD EPYC).", "BoltzTraP2, band interpolation and Boltzmann transport (7 atoms, 10 bands, 139 irreducible k-points): 13 s on 4 vCPUs (AMD EPYC).", "BoltzTraP2, band interpolation and search for valleys (7 atoms, 10 bands, 139 irreducible k-points): 11 s on 4 vCPUs (AMD EPYC).", "Together these used 88 vCPU-minutes."]}}